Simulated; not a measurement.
{"formula": "Rb2SeCl6", "space_group": "Fm-3m", "property": "relaxed structure and formation energy", "method": {"name": "r²SCAN+rVV10", "program": "dft", "known_error": "On compounds with a large volume per atom in our tests, it missed measured formation enthalpies by 0.06 eV per atom and volumes by 1.7% on average. Its competing phases and elements may have used one too. Put on one zero, their energies agreed within 0.13 meV per atom in nine of ten, but about one magnetic run in fifty ended in another state."}, "notes": ["A learned potential took the relaxation's first steps, and DFT finished it. No distortion of lower symmetry was looked for, except any that an order of spins or orbitals brings, so the crystal may be unstable against one.", "The hull is built from a list of measured and predicted phases of these elements, in the same method. Most of those were relaxed by a learned potential and then loosely by DFT, which in a few left the potential's cell as it was.", "The formation energy is relative to bcc Rb, trigonal Se and Cl₂ molecules.", "Our list of phases has no other structure of this formula, so none was compared.", "The gap of a halide in r²SCAN+rVV10 is typically 25 to 35% too narrow, by our tests."], "structure": {"cell": {"a": 9.92}, "sites": [["Rb", "8c", 0.25, 0.25, 0.25], ["Se", "4a", 0, 0, 0], ["Cl", "24e", 0.2432, 0, 0]], "relaxed_in": "r²SCAN+rVV10", "before_relaxation": {"source": "a measured one from the Crystallography Open Database", "space_group": "Fm-3m", "cell": {"a": 9.978}, "sites": [["Rb", "8c", 0.25, 0.25, 0.25], ["Se", "4a", 0, 0, 0], ["Cl", "24e", 0.24, 0, 0]]}}, "values": {"formation_energy_eV_per_atom": -1.407, "energy_above_hull_meV_per_atom": 0, "cohesive_energy_eV_per_atom": 2.77, "band_gap_eV": 2.55, "gap_is_direct": false, "least_direct_gap_eV": 2.81, "density_g_per_cm3": 3.15, "volume_Å3_per_atom": 27.11, "magnetic_order": "none", "dimensions_of_bonding": 3, "is_polar": false, "nearest_neighbours_Å": {"Se–Cl": 2.41, "Rb–Cl": 3.51}, "neighbours": {"Rb": "12 Cl at 3.51 Å [RbCl₁₂ cuboctahedron]", "Se": "6 Cl at 2.41 Å [SeCl₆ octahedron]", "Cl": "1 Se at 2.41 Å and 4 Rb at 3.51 Å"}, "lowest_mixture_of_other_formulas": [{"formula": "SeCl4", "space_group": "C2/c", "share_of_atoms": 0.556, "formation_energy_eV_per_atom": -0.523, "structure_is_from": "the Materials Project"}, {"formula": "RbCl", "space_group": "Pm-3m", "share_of_atoms": 0.444, "formation_energy_eV_per_atom": -2.282, "structure_is_from": "the Materials Project"}], "energy_above_that_mixture_meV_per_atom": -103}, "measured": ["Measured at an unlisted temperature: a = 9.978 Å (Zeitschrift für Kristallographie 90, 341, 1935; COD 1010186). Cells that old were often given in kX units, and so may be 0.2% too short. The relaxed volume is 1.7% smaller. In the measured cell, the relaxed fractional coordinates put every atom within 0.04 Å of its measured place.", "Measured: density 3.07 g/cm³ (cubic I1_1).", "Measured: volume 27.59 Å³/atom (diffraction)."], "notes_on_the_results": {"notes": ["The RbCl in the mixture lies 5 meV per atom below its usual form, which is in space group Fm-3m (COD 9009736).", "The relaxed crystal is itself among the listed phases, one from the Materials Project, and the Materials Project or the COD lists a sample in its space group.", "No moments survive from a start with parallel spins.", "The band gap is indirect, from W to L. The least direct gap lies at L."]}, "run_times": {"relaxation_and_ground_state": ["r²SCAN+rVV10 single point, 2 runs (9 atoms): 6 s (6×6×6 k-mesh) and 7 s (4×4×4 k-mesh, spin-polarised) on 4 vCPUs (AMD EPYC).", "r²SCAN+rVV10 relaxation (9 atoms, 4×4×4 k-mesh, 5 steps): 9 s on 4 vCPUs (AMD EPYC).", "r²SCAN+rVV10 single point with band energies, 2 runs (9 atoms, 4×4×4 k-mesh): 6 s (bands at 21 k-points) and 8 s (bands at 13 k-points) on 4 vCPUs (AMD EPYC).", "Together these used 2.4 vCPU-minutes."]}}